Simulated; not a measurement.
{"formula": "HgO", "space_group": "I4/mmm", "property": "plasma frequency and Fermi velocity", "method": {"name": "r²SCAN", "program": "The DFT code and BoltzTraP2 26.3.1", "known_error": "In our tests on 28 metals, its plasma frequencies missed the measured ones by 13% in the median and were mostly too high, most of all in the magnets Fe and FeSn, at 1.7 and 2.6 times the measured."}, "notes": ["BoltzTraP2 interpolated the bands from 550 irreducible k-points. The sums over the Fermi surface are at 300 K, without spin–orbit coupling. The plasma frequency is Drude's, unscreened. All electrons are taken to have one mean free path λ, which isn't calculated. Correlations that make electrons heavier are left out."], "structure": {"cell": {"a": 3.392, "c": 4.985}, "sites": [["Hg", "2a", 0, 0, 0], ["O", "2b", 0, 0, 0.5]], "relaxed_in": "r²SCAN", "starting_structure": "a calculated one from the Open Quantum Materials Database"}, "values": {"plasma_frequency_eV": 2.62, "rms_fermi_velocity_1e5_m_per_s": 3.97, "resistivity_times_mean_free_path_1e-16_ohm_m2": 36.7, "lowest_plasma_frequency_eV": 2.06, "highest_plasma_frequency_eV": 2.86, "resistivity_times_mean_free_path_along_best_axis_1e-16_ohm_m2": 27.5, "resistivity_times_mean_free_path_along_worst_axis_1e-16_ohm_m2": 113}, "ground_state": {"method": "r²SCAN", "program": "dft", "energy_above_hull_meV_per_atom": 163, "magnetic_order": "none"}, "notes_on_the_results": {"notes": ["The plasma frequency is 2.86 eV in the ab plane and 2.06 along c, with a root mean square of 2.62.", "The resistivity times λ is 27.5 × 10⁻¹⁶ Ω m² in the ab plane and 113 along c, with a harmonic mean of 36.7.", "The remaining notes are on the crystal's structure and ground state.", "The crystal lies 163 meV per atom above another structure of this formula, a measured one (COD 9012530) in space group Pnma."]}, "run_times": {"this_property": ["r²SCAN single point with band energies, 3 runs (2 atoms, 12×12×12 k-mesh): from 3 s (bands at 550 k-points) to 5 s (bands at 320 k-points) on 4 vCPUs, summing to 13 s.", "BoltzTraP2, band interpolation and Boltzmann transport, 2 runs (2 atoms, 3 bands): 8 s (219 irreducible k-points) and 9 s (550 irreducible k-points) on 4 vCPUs (AMD EPYC).", "Together these used 2.0 vCPU-minutes."]}}